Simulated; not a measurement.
{"formula": "LaPd2Ag", "space_group": "R-3m", "property": "optical response and colour of a metal", "method": {"name": "r²SCAN", "program": "dft", "known_error": "In our tests on 21 metals, its reflectance near 633 nm missed the measured one by 4 percentage points in the median, but by 19 to 28 in copper, TiN and AuAl₂, and in an earlier test by 38 in VN."}, "notes": ["The spectrum is that of independent particles, without local fields or spin–orbit coupling. The free electrons' damping isn't calculated, but taken as 0.1 eV. The transitions between bands are smeared by 0.1 eV, and their lifetimes, which would smooth peaks and dips, are left out.", "A reflectance is a flat surface's at normal incidence, and the colour is that of its mirror reflection in daylight. They and ε are means over polarisations. The film is free-standing and has that mean ε, and the sunlight is AM1.5G. The sphere is far smaller than the wavelength, and a value for a range is a mean over photon energy. The dip is the lowest clear local minimum from 390 to 750 nm, and its place is only rough.", "r²SCAN puts the filled d bands of Ag too high, so any transitions from them begin too low, in a true metal by some tenths of an eV. r²SCAN misplaces the f levels of La, so the transitions from or to them are unreliable.", "The lowest plasmon is taken as the first energy at which ε₁ rises through zero with an ε₂ under 2, or under 5 if that zero is sharp. The strongest peak of energy loss can lie far higher. Over 8 eV ε₁ often grazes zero, so the plasmon can be many eV wide, and another zero could have counted. Its energy hasn't been tested against measurement."], "structure": {"cell": {"a": 4.612, "c": 13.927}, "sites": [["La", "3a", 0, 0, 0], ["Pd", "6c", 0, 0, 0.2107], ["Ag", "3b", 0, 0, 0.5]], "relaxed_in": "r²SCAN", "starting_structure": "a calculated one from the Alexandria database"}, "values": {"unscreened_plasma_energy_of_free_electrons_eV": 4.84, "least_unscreened_plasma_energy_over_polarisations_eV": 3.44, "polarisation_of_plasmon_and_onset": "across c", "lowest_plasmon_eV": 8.67, "interband_onset_eV": null, "reflectance_percent": {"450 nm": 46, "550 nm": 47, "633 nm": 48, "650 nm": 49}, "permittivity_at_633_nm": {"ε1": 0.66, "ε2": 14}, "dip_in_reflectance": {"wavelength_nm": 500, "reflectance_percent": 42}, "interband_ε2": {"0.5 eV": 44, "0.75 eV": 32, "1 eV": 20, "1.25 eV": 11, "1.5 eV": 10, "2 eV": 14, "3 eV": 11, "5 eV": 6.0}, "colour_CIELAB": {"L*": 74, "a*": 4, "b*": 1, "C*": 4}, "sunlight_absorbed_by_an_opaque_piece_percent": 45, "daylight_through_a_10_nm_film_percent": 35, "width_of_hyperbolic_range_eV": 0.0, "absorption_of_a_small_sphere_in_water_um2_per_um3": {"400 to 700 nm": 19, "700 to 1350 nm": 7.8}, "mean_interband_ε2_from_800_to_2500_nm": 22}, "ground_state": {"method": "r²SCAN", "program": "dft", "energy_above_hull_meV_per_atom": 74, "magnetic_order": "none"}, "notes_on_the_results": {"notes": ["The free electrons' plasma energy is 4.84 eV (5.4 across c and 3.4 along c). The plasmon is given for light polarised across c, where the crystal conducts best. With the transitions between bands, the lowest plasmon lies at 8.67 eV, where that polarisation's ε₁ rises through zero and ε₂, with the free electrons' part, is 1.4.", "Up to 8 eV, the mean ε₂ of the transitions between bands has local peaks of 45 at 0.5 eV and 14 at 1.9 eV. For light polarised across c, the ε₂ of the transitions between bands is already over 1 at 0.3 eV, the lowest energy that is looked at, so no onset is given. A clear window, in which it stays under 1 just above the plasmon, is looked for only where the plasmon lies under 5 eV.", "At 633 nm, by axis, ε is −1.6 + 13i across c and 5.1 + 16i along c. Depending on the polarisation, it reflects 49% across c and 46% along c, a contrast of 3 points.", "The absorption of a small sphere of it in water has no strong, clear peak between 0.5 and 5 eV, but rises to 81 μm² per μm³ by 5 eV. The sphere's plasmon needs ε₁ near −3.5 and a small ε₂.", "From 1.18 eV to 3.78 eV, ε₁ is negative for one polarisation and positive for another. But to count as hyperbolic it has to be larger in size than ε₂ in both, and no such range is 0.05 eV wide. Within that stretch it comes nearest at 1.44 eV, where ε is −7.7 + 11i across c and 6.3 + 9.6i along c."]}, "run_times": {"this_property": ["r²SCAN single point with independent-particle optics (4 atoms, 700 k-points, 175-point k-mesh for the optics, 81 bands, k·p interpolation between the k-points): 52 s on 4 vCPUs (Intel Xeon)."]}}